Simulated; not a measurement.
{"material": "amorphous Ta₅₄Zr₄₆ oxide", "nominal_atomic_percent": {"O": 69.42, "Ta": 16.51, "Zr": 14.07}, "how_its_cells_were_made": "The learned potential PET-MAD-S 1.6 cooled 6 melts of about 99 atoms (starting temperature 4000 to 4500 K) at 89 to 99 K/ps, with its pressure corrected to DFT's, to 45% of their starting temperature, and then to 300 K in a few ps. VASP, in r²SCAN+rVV10 without spin, then relaxed each glass's atoms and volume at 0 K. Springs kept the hot anions from pairing. So fast a quench leaves more disorder than a real glass has, and the composition may really crystallise or unmix.", "cell": "Number 3 of 6. One cell's values scatter about the glass's.", "atoms_in_the_cell": {"O": 68, "Ta": 16, "Zr": 14}, "structure": {"method": "A learned potential's quench, last relaxed in r²SCAN+rVV10 by our DFT code.", "cubic_cell_side_angstrom": 10.666, "positions_angstrom": {"O": [[10.22, 1.12, 3.37], [9.92, 0.68, 5.92], [7.02, 4.21, 2.44], [0.69, 6.82, 8.83], [4.71, 5.86, 5.33], [1.25, 7.4, 4.15], [2.73, 4.21, 4.85], [2.9, 9.82, 9.72], [2.63, 2.6, 7.13], [2.17, 4.82, 8.05], [9.45, 3.43, 1.57], [0.93, 8.5, 0.3], [6.65, 9.97, 9.07], [0.29, 3.12, 5.63], [4.63, 5.87, 2.54], [7.81, 6.55, 2.61], [5.42, 0.28, 3.58], [8.38, 2.96, 4.64], [9.37, 7.65, 5.06], [5.15, 10.39, 6.97], [1.97, 5.65, 2.31], [6.82, 2.64, 8.61], [5.93, 8.33, 1.75], [2.06, 9.75, 2.98], [5.1, 3.6, 6.98], [8.36, 4.23, 9.88], [2.41, 6.63, 6.41], [5.07, 10.34, 0.51], [5.1, 3.78, 3.98], [7.96, 7.61, 0.01], [7.79, 5.45, 5.33], [10.26, 4.93, 3.69], [4.07, 3.24, 1.76], [3.29, 6.18, 10.53], [10.06, 5.98, 0.98], [5.81, 7.99, 6.89], [10.02, 8.43, 2.49], [9.09, 7.81, 8.03], [1.16, 4.12, 0.13], [0.55, 0.52, 1.27], [3.25, 0.94, 1.92], [5.15, 8.07, 9.91], [8.83, 3.63, 7.12], [0.54, 8.89, 6.59], [7.76, 1.48, 2.81], [6.11, 2.15, 0.75], [4.35, 5.84, 7.86], [7.06, 5.81, 7.96], [7.99, 9.94, 3.98], [6.99, 1.05, 5.83], [6.05, 5.53, 0.12], [9.92, 9.64, 9.5], [8.48, 0.93, 8.09], [1.6, 3.04, 2.68], [3.4, 8.05, 1.67], [1.85, 1.02, 4.86], [7.82, 9.41, 6.54], [2.19, 1.62, 10.06], [8.09, 10.28, 0.97], [4.27, 8.76, 4.68], [9.69, 1.66, 10.2], [6.75, 7.73, 4.58], [3.43, 8.45, 7.72], [0.28, 2.85, 8.32], [10.28, 5.75, 6.47], [3.91, 3.49, 9.63], [0.82, 0.37, 7.95], [4.82, 0.98, 8.92]], "Ta": [[0.62, 7.23, 5.85], [6.85, 9.17, 0.23], [1.09, 1.68, 6.51], [3.33, 4.37, 3.04], [9.49, 4.34, 5.43], [8.61, 1.12, 4.6], [6.56, 0.91, 7.8], [4.53, 9.65, 8.86], [1.53, 0.98, 2.96], [3.52, 4.41, 6.6], [8.51, 8.13, 3.49], [4.21, 7.52, 6.08], [4.73, 6.82, 0.82], [0.3, 4.52, 1.96], [1.92, 3.36, 9.33], [8.97, 2.8, 8.78]], "Zr": [[6.16, 9.73, 5.23], [2.61, 6.77, 8.73], [8.01, 5.19, 0.98], [9.6, 9.82, 7.48], [7.74, 7.18, 6.68], [1.41, 7.91, 2.21], [5.98, 2.4, 2.7], [9.26, 1.29, 1.42], [4.21, 9.82, 2.4], [4.26, 1.76, 0.12], [9.97, 7.63, 9.98], [6.34, 5.55, 3.92], [5.86, 4.57, 8.75], [1.02, 10.55, 10.02]]}}, "density": {"method": "The volume that VASP's r²SCAN+rVV10 gave after the learned potential's quench.", "known_error": "It was 4% from the measured density (root mean square) in 45 oxide glasses and dense films.", "g_per_cm3": 7.2}, "thermal_conductivity": {"method": "Calculated by the harmonic theory of Allen and Feldman, in r²SCAN+rVV10 without spin, by our plane-wave PAW DFT code. That relaxed the cell's atoms again at its volume, to 0.003 eV/Å, and found its force constants by perturbation theory, at 500 eV and Γ. They were interpolated to 4×4×4 wavevectors, with the long-ranged forces of the Born charges. A mode's diffusivity sums its couplings to the others by the heat flux, and we gave that sum's delta function a Gaussian's standard deviation of 1.2 meV, which is four spacings of the lower half of the modes. The modes have Bose–Einstein statistics, and the structure is frozen at every temperature. Anharmonicity, the long free paths of sound waves, any electrons' heat and a film's interfaces are left out.", "known_error": "It usually reads low, and it failed its check on films. For about 55 bulk oxide glasses at room temperature, it gave a median 0.8 of the measured value, and 0.65 to 1.1 for eight in ten. About a quarter of those were measured as diffusivities, which we multiplied by our own heat capacities. For 19 oxide and nitride films the median was 0.8 too, but that range was 0.5 to 1.6, and it predicted the changes between one laboratory's films no better than assuming none. In–Zn and In–Ga–Zn oxides read 0.45 to 0.75, and no oxide of Hf or Zr could be checked. Other temperatures are nearly unchecked, and the cold values can be much lower still, as Si₃N₄'s was at 100 K.", "at_300_k_w_per_m_k": 0.926, "along_x_y_and_z_at_300_k_w_per_m_k": [0.952, 0.86, 0.966], "by_temperature_w_per_m_k": {"100 K": 0.456, "150 K": 0.634, "200 K": 0.765, "250 K": 0.859, "300 K": 0.926, "400 K": 1.01, "500 K": 1.06, "600 K": 1.09}}, "dielectric_response": {"method": "Perturbation theory in r²SCAN+rVV10 by our DFT code, on a shifted 2×2×2 mesh, with the ions' part from the harmonic modes at Γ. One soft mode can dominate that part in a cell.", "known_error": "These weren't themselves checked against measurements. In 356 oxide cells both constants were a median 2% above those of a method in VASP, whose static constant erred by about 25% against measured oxides. That one was 1.6 to 1.8 times too high for five of nine films with much La or Zr, and only 0.4 to 0.6 of the four highest measured constants, those of Nb₂O₅, SrTa₂O₆, LaLuO₃ and a bismuth borate.", "electronic_dielectric_constant": 4.81, "static_dielectric_constant": 28.5, "mean_born_charges_e": {"O": -2.6, "Ta": 6.3, "Zr": 5.45}}, "run_times": ["r²SCAN+rVV10 relaxation, perturbation theory with a field and Allen–Feldman sums in our DFT code (98 atoms): 494 s on 16 vCPUs (AMD EPYC)."]}